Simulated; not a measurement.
{"formula": "Zr2Zn16Ga", "space_group": "R3m", "property": "optical response and colour of a metal", "method": {"name": "r²SCAN", "program": "dft", "known_error": "In our tests on 21 metals, its reflectance near 633 nm missed the measured one by 4 percentage points in the median, but by 19 to 28 in copper, TiN and AuAl₂, and in an earlier test by 38 in VN."}, "notes": ["The spectrum is that of independent particles, without local fields or spin–orbit coupling. The free electrons' damping isn't calculated, but taken as 0.1 eV. The transitions between bands are smeared by 0.1 eV, and their lifetimes, which would smooth peaks and dips, are left out.", "A reflectance is a flat surface's at normal incidence, and the colour is that of its mirror reflection in daylight. They and ε are means over polarisations. The film is free-standing and has that mean ε, and the sunlight is AM1.5G. The sphere is far smaller than the wavelength, and a value for a range is a mean over photon energy. The dip is the lowest clear local minimum from 390 to 750 nm, and its place is only rough.", "The lowest plasmon is taken as the first energy at which ε₁ rises through zero with an ε₂ under 2, or under 5 if that zero is sharp. The strongest peak of energy loss can lie far higher. Over 8 eV ε₁ often grazes zero, so the plasmon can be many eV wide, and another zero could have counted. Its energy hasn't been tested against measurement."], "values": {"unscreened_plasma_energy_of_free_electrons_eV": 3.89, "least_unscreened_plasma_energy_over_polarisations_eV": 3.76, "polarisation_of_plasmon_and_onset": "none, as they are those of the mean ε", "lowest_plasmon_eV": 13.49, "interband_onset_eV": null, "reflectance_percent": {"450 nm": 57, "550 nm": 55, "633 nm": 56, "650 nm": 56}, "permittivity_at_633_nm": {"ε1": 7.1, "ε2": 28}, "dip_in_reflectance": {"wavelength_nm": 530, "reflectance_percent": 55}, "interband_ε2": {"0.5 eV": 49, "0.75 eV": 47, "1 eV": 36, "1.25 eV": 32, "1.5 eV": 29, "2 eV": 28, "3 eV": 33, "5 eV": 6.6}, "colour_CIELAB": {"L*": 79, "a*": 2, "b*": -2, "C*": 2}, "sunlight_absorbed_by_an_opaque_piece_percent": 41, "daylight_through_a_10_nm_film_percent": 16, "width_of_hyperbolic_range_eV": 0.0, "absorption_of_a_small_sphere_in_water_um2_per_um3": {"400 to 700 nm": 8.3, "700 to 1350 nm": 4.1}, "mean_interband_ε2_from_800_to_2500_nm": 38}, "structure": {"cell": {"a": 8.754, "c": 12.728}, "sites": [["Zr", "3a", 0, 0, -0.0004], ["Zr", "3a", 0, 0, 0.3334], ["Zn", "3a", 0, 0, 0.5682], ["Zn", "9b", 0.1614, 0.8386, 0.1533], ["Zn", "9b", 0.1642, 0.8358, 0.4996], ["Zn", "9b", 0.1745, 0.8255, 0.8461], ["Zn", "18c", 0, 0.3088, 0.6662], ["Ga", "3a", 0, 0, 0.7687]], "relaxed_in": "r²SCAN", "starting_structure": "a calculated one from the Alexandria database"}, "ground_state": {"method": "r²SCAN", "program": "dft", "energy_above_hull_meV_per_atom": 31, "magnetic_order": "none"}, "notes_on_the_results": {"notes": ["The free electrons' plasma energy is 3.89 eV (3.8 across c and 4.1 along c). The mean ε₁ first rises through zero at 0.73 eV, but with an ε₂ of 50 that is too damped to count as a plasmon. The lowest zero that is sharp, or has little loss, is the plasmon at 13.49 eV.", "Up to 8 eV, the mean ε₂ of the transitions between bands has a local peak of 33 at 3.0 eV. It is already over 1 at 0.3 eV, the lowest energy that is looked at, so no onset is given. A clear window, in which it stays under 1 just above the plasmon, is looked for only where the plasmon lies under 5 eV.", "The absorption of a small sphere of it in water has no strong, clear peak between 0.5 and 5 eV, but rises to 41 μm² per μm³ by 5 eV. The sphere's plasmon needs ε₁ near −3.5 and a small ε₂.", "From 0.65 eV to 1.04 eV, ε₁ is negative for one polarisation and positive for another, and that is the widest of several such stretches. But to count as hyperbolic it has to be larger in size than ε₂ in both, and no such range is 0.05 eV wide. Within that stretch it comes nearest at 0.77 eV, where ε is 3.8 + 54i across c and −5.4 + 41i along c."]}, "run_times": {"this_property": ["r²SCAN single point with independent-particle optics (19 atoms, 200 k-points, 212 bands, k·p interpolation between the k-points): 7.0 min on 4 vCPUs (Intel Xeon)."]}}